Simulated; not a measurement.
{"formula": "CuSc0.233Ga0.767O2", "space_group": "R-3m", "property": "random alloy", "of": {"alloy": "CuSc1-xGaxO2", "x": 0.767}, "method": {"name": "r²SCAN on a special quasirandom cell of 120 atoms, at 0 K and without the entropy of mixing; the gap is HSE06's without spin–orbit coupling, self-consistent on one k-point, plus what a dense mesh adds in the end members, and with degenerate band edges averaged", "program": "The DFT code, and icet 4.0 for the arrangement", "known_error": "In our tests on 80 compounds of Cu or Ag, HSE06 missed the measured gap by 0.35 eV on average, and was usually too narrow; in 15 alloys, mostly of tetrahedral semiconductors, its bowing was 0.2 eV off on average."}, "notes": ["The distances are means over each shared site's 6 nearest atoms.", "r²SCAN binds monovalent Cu in oxides too weakly against divalent Cu and the metal, by about 0.1 eV for each Cu atom in our test against measurement. So it makes Cu₂O unstable against CuO and Cu, though the real one is stable.", "Coordinates of k are in the reciprocal axes of the conventional cell."], "structure": {"cell": {"a": 3.024, "c": 17.129}, "sites": [["Cu", "3a", 0, 0, 0], [{"Sc": 0.233, "Ga": 0.767}, "3b", 0, 0, 0.5], ["O", "6c", 0, 0, 0.1075]], "relaxed_in": "r²SCAN", "starting_structure": "one between the relaxed CuScO2 and CuGaO2, both begun in the structure of CuScO2, which is a measured one from the Crystallography Open Database"}, "values": {"band_gap_eV": 2.72, "band_gap_with_spin_orbit_eV": 2.71, "gap_type": "indirect", "valence_top_at": "near k = (0.32, 0.33, 0.34)", "conduction_bottom_at": "Γ", "least_direct_gap_at_the_points_calculated_eV": 3.88, "bowing_at_this_x_eV": 0.76, "end_members_gaps_in_this_structure_eV": {"CuScO2": 3.6, "CuGaO2": 2.45}, "mixing_energy_meV_per_atom": 20.4, "interaction_parameter_eV_per_shared_site": 0.455, "formation_energy_eV_per_atom": -1.742, "density_g_per_cm3": 5.86, "volume_Å3_per_atom": 11.31, "volume_above_vegards_law_percent": 0.1, "mean_nearest_neighbour_distances_Å": {"Sc–O": 2.1, "Ga–O": 2.0}}, "ground_state": {"method": "r²SCAN", "program": "dft", "energy_above_hull_meV_per_atom": 23}, "notes_on_the_results": {"notes": ["The bowing is of the gap from near k = (0.32, 0.33, 0.34) to Γ, which is 4.08 eV in CuScO2 and 2.49 in CuGaO2.", "The structure is the supercell's average, in CuScO2's symmetry, and the atoms lie up to 0.15 Å from its sites. A learned potential took the relaxation's first steps, and DFT finished it.", "The formation energy is relative to fcc Cu, α-Ga, hcp Sc (ferromagnetic in r²SCAN, unlike the real metal; the moments lower that metal by about 40 meV per Sc atom) and O₂ molecules."]}, "run_times": {"this_property": ["r²SCAN single point, 2 runs (4 atoms): 4 s (196 k-points, spin-polarised) and 4 s (864 k-points) on 4 vCPUs (AMD EPYC).", "r²SCAN relaxation (4 atoms, 196 k-points, 5 steps): 4 s on 4 vCPUs (AMD EPYC).", "r²SCAN single point with band energies, 3 runs (4 atoms, 196 k-points): from 3 s (bands at 31 k-points) to 4 s (bands at 150 k-points) on 4 vCPUs (AMD EPYC), summing to 10 s.", "The learned potential PET-MAD, first guess at the structure, which DFT may not use (4 atoms): 11 s on 4 vCPUs (AMD EPYC).", "r²SCAN single point, 5 runs (4 atoms): from 5 s (256 k-points, spin-polarised) to 7 s (240 k-points) on 4 vCPUs (AMD EPYC), summing to 30 s.", "r²SCAN relaxation, 3 runs (4 atoms): from 5 s (196 k-points, 2 steps) to 7 s (256 k-points, 5 steps) on 4 vCPUs (AMD EPYC), summing to 18 s.", "r²SCAN relaxation (120 atoms, 2×2×2 k-mesh, 4 steps): 84 s on 16 vCPUs (AMD EPYC).", "r²SCAN single point with band energies, 4 runs (4 atoms): from 4 s (256 k-points, bands at 25 k-points) to 7 s (256 k-points, bands at 155 k-points) on 4 vCPUs (AMD EPYC), summing to 21 s.", "r²SCAN single point with band energies (120 atoms, 1 k-point, bands at 25 k-points): 2.6 min on 16 vCPUs (AMD EPYC).", "The learned potential PET-MAD, relaxations of the shaken end members, with the choice of their supercell (120 atoms): 66 s on 4 vCPUs (AMD EPYC).", "HSE06 single point with band energies, 4 runs (4 atoms, bands at 7 k-points): from 8 s (30 k-points) to 15 s (432 k-points) on 16 vCPUs (AMD EPYC), summing to 44 s.", "icet and the learned potential PET-MAD, search for a special quasirandom structure, and its relaxation to start DFT from (120 atoms): 52 s on 4 vCPUs (AMD EPYC).", "r²SCAN+SOC single point with band energies, 2 runs (4 atoms, 30 k-points, bands at 7 k-points): 6 to 7 s each on 4 vCPUs (AMD EPYC).", "HSE06 single point with unfolded bands (120 atoms, 1 k-point, bands at 6 k-points): 83 min on 16 vCPUs (AMD EPYC).", "Together these used 24 vCPU-hours.", "Its runs, timed or not, include those on its pure end members."]}}